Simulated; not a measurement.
{"formula": "Pd2AgAu9", "space_group": "P4/mmm", "property": "orbital make-up of the electronic states", "method": {"name": "r²SCAN, with Löwdin's projections of the states", "program": "our DFT code", "known_error": "In our tests on 61 crystals, our DFT code and VASP agreed within 0.05 eV on a centre and 1 point on a share nine times in ten, but another choice of orbitals often changes a share by 10 to 60% of itself, and typically moves a centre by 0.1 eV, or by 0.3 for an early metal's d and 0.7 for a metal's p."}, "notes": ["Our DFT code projects the states on free atoms' orbitals, made orthogonal by Löwdin's method, and our own script averages over energy, so counts and shares are approximate.", "A shell's centre is the mean energy of the middle 80% of its filled states, over all its element's atoms, and its marks are the means around their 10% and 90% points. Its count includes its share of the bonds, so a formally empty shell has one too.", "Energies are from the Fermi level, and states are counted down to −12 eV. A shell may have gaps between its marks, so its centre is a mean and needn't be a level. Weight in a distant band can pull a mark far out, and the centre too.", "Densities of states are of both spins, and are converged to about 5%, except beside narrow peaks and in dips. Those at the Fermi level are averaged over about 0.1 eV, so beside a steep edge they take in its tail.", "These states are calculated without spin–orbit coupling, which would split Au 5d."], "caution": "Some of these results are doubtful; see the notes after them.", "values": {"filled_shells": {"Pd 4d": {"electrons_per_atom": 9.5, "centre_eV": -2.04, "lower_mark_eV": -4.9, "upper_mark_eV": -0.9}, "Ag 4d": {"electrons_per_atom": 9.9, "centre_eV": -4.49, "lower_mark_eV": -6.2, "upper_mark_eV": -2.7}, "Au 5d": {"electrons_per_atom": 9.8, "centre_eV": -4.14, "lower_mark_eV": -6.1, "upper_mark_eV": -1.9}}, "states_at_the_fermi_level_per_eV_per_atom": 0.35, "mean_states_per_eV_per_atom_in_ranges_from_the_fermi_level": {"−1.5 to 0 eV": 0.87, "−0.3 to 0 eV": 0.35, "0 to 0.3 eV": 0.27, "0 to 1.5 eV": 0.25}, "shares_at_the_fermi_level_percent": {"Au 5d": 30, "Pd 4d": 12, "Ag 4d": 1, "the rest": 57}, "states_at_the_fermi_level_per_eV_per_atom_of_its_element": {"Pd 4d": 0.26, "Ag 4d": 0.036, "Au 5d": 0.14}}, "structure": {"cell": {"a": 4.1, "c": 12.15}, "sites": [["Pd", "2g", 0, 0, 0.335], ["Ag", "1a", 0, 0, 0], ["Au", "1c", 0.5, 0.5, 0], ["Au", "2e", 0, 0.5, 0.5], ["Au", "2h", 0.5, 0.5, 0.3348], ["Au", "4i", 0, 0.5, 0.1697]], "relaxed_in": "r²SCAN", "starting_structure": "a calculated one from the Alexandria database"}, "ground_state": {"method": "r²SCAN", "program": "our DFT code", "energy_above_hull_meV_per_atom": 3, "magnetic_order": "none"}, "notes_on_the_results": {"notes": ["Within 1.5 eV of the Fermi level the density of states, per eV and atom and averaged over about 0.1 eV, is highest (1.94) at −1.45 eV. Within 1.5 eV of the Fermi level it is lowest (0.21) at +0.45 eV.", "The rest of the states lies in shells that aren't named, such as most elements' outer s, or in no orbital, as between the atoms. At the Fermi level it is so large that the named shells are a poor description. Most metals' empty p shells aren't projected on, so their neighbours' counts and shares take in part of that weight."]}, "run_times": {"this_property": ["Our DFT code, r²SCAN single point with density of states (12 atoms, 243 k-points, 1,536-point k-mesh for the density of states): 27 s on 16 vCPUs (AMD EPYC)."]}}